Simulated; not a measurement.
{"formula": "C20H28Cu3N4O16", "space_group": "P-1", "property": "magnetic ordering temperature, exchange couplings and magnons", "method": {"name": "r²SCAN+rVV10 fit to collinear orders' energies, with a classical Monte Carlo", "program": "The DFT code and UppASD 6.0.2", "known_error": "Our tests had too few crystals with such spins to give its error."}, "notes": ["These values belong to the calculated collinear order, which may well not be the real one, and another order would have others.", "The couplings are from the energies of collinear orders, with the relaxed crystal held. 16 runs were made, in cells of up to 142 atoms. The k-meshes have 8 to 18 points.", "This fit gave KCuF₃ five times its measured temperature, so with spins on Cu its temperatures may be far too high.", "The Curie–Weiss temperature is much rougher than an ordering temperature, and can have the wrong sign where couplings compete.", "A coupling's neighbours are the number of such pairs that an atom of its first site has, on average.", "With the same couplings, quantum spins S would have mean-field and Curie–Weiss temperatures (S + 1)/S times as large as these classical ones.", "An element's sites are numbered as they come in the structure.", "The remaining notes are on the crystal's structure and ground state.", "r²SCAN binds monovalent Cu in oxides too weakly against divalent Cu and the metal, by about 0.1 eV for each Cu atom in our test against measurement. So it makes Cu₂O unstable against CuO and Cu, though the real one is stable.", "Without a U, the gap in r²SCAN+rVV10 of a compound with moments on an open d shell can be several times too narrow.", "r²SCAN+rVV10 can choose the wrong magnetic order, or give one to a crystal that really has none."], "caution": "Some of these results are doubtful; see the notes after them.", "structure": {"cell": {"a": 7.559, "b": 8.784, "c": 10.204, "alpha": 98.8, "beta": 90.23, "gamma": 100.88}, "sites": [["N", "2i", 0.0003, 0.5928, 0.314], ["N", "2i", 0.3706, 0.7645, 0.3137], ["H", "2i", 0.0278, 0.1874, 0.7319], ["H", "2i", 0.0627, 0.452, 0.7764], ["H", "2i", 0.0695, 0.4757, 0.6237], ["H", "2i", 0.1003, 0.9536, 0.5026], ["H", "2i", 0.1501, 0.2441, 0.5939], ["H", "2i", 0.1536, 0.7737, 0.5251], ["H", "2i", 0.265, 0.0373, 0.8136], ["H", "2i", 0.2802, 0.5375, 0.9549], ["H", "2i", 0.2848, 0.7941, 0.966], ["H", "2i", 0.3192, 0.1339, 0.4172], ["H", "2i", 0.3752, 0.9336, 0.0724], ["H", "2i", 0.3685, 0.5785, 0.8216], ["H", "2i", 0.3947, 0.8103, 0.7041], ["H", "2i", 0.4276, 0.3074, 0.8021], ["Cu", "1a", 0, 0, 0], ["Cu", "2i", 0.2484, 0.5449, 0.3152], ["C", "2i", 0.0225, 0.2438, 0.6443], ["C", "2i", 0.1034, 0.2328, 0.2053], ["C", "2i", 0.1328, 0.8456, 0.45], ["C", "2i", 0.1667, 0.3012, 0.0783], ["C", "2i", 0.3011, 0.8849, 0.3764], ["C", "2i", 0.3873, 0.0554, 0.7598], ["C", "2i", 0.3817, 0.0396, 0.3693], ["C", "2i", 0.444, 0.524, 0.5612], ["C", "2i", 0.4607, 0.9299, 0.6989], ["C", "2i", 0.4771, 0.2062, 0.753], ["O", "2i", 0.0295, 0.0899, 0.1887], ["O", "2i", 0.1312, 0.2071, 0.9708], ["O", "2i", 0.1292, 0.3199, 0.3155], ["O", "2i", 0.2465, 0.4405, 0.0908], ["O", "2i", 0.2764, 0.6015, 0.8842], ["O", "2i", 0.2764, 0.9007, 0.0081], ["O", "2i", 0.2971, 0.5613, 0.5405], ["O", "2i", 0.4883, 0.4777, 0.3253]], "relaxed_in": "r²SCAN+rVV10", "starting_structure": "a measured one from the Crystallography Open Database"}, "values": {"curie_temperature_K": null, "mean_field_temperature_K": 31, "curie_weiss_temperature_K": -22, "model_keeps_the_order": true, "magnon_bandwidth_meV": 16, "mean_spins_with_what_they_induce_μB": {"Cu1": 1.0, "Cu2": 1.0}, "chief_couplings": [{"pair": "Cu1–Cu2", "distance_Å": 5.35, "neighbours": 2, "spins": "opposed", "J_meV": -5.0}, {"pair": "Cu2–Cu2", "distance_Å": 5.59, "neighbours": 1, "spins": "parallel", "J_meV": 1.55}]}, "ground_state": {"method": "r²SCAN+rVV10", "program": "dft", "energy_above_hull_meV_per_atom": 167, "magnetic_order": "ferrimagnetic", "kind_of_order_is_decided_in_this_method": false}, "notes_on_the_results": {"notes": ["They are fitted to E = −Σ J e·e over pairs of unit vectors, so a positive J favours parallel spins. There are 7 couplings, out to 7.5 Å, which take in those of longer bonds. Of the couplings, 5 are too small to tell from none, and taken as none. The fit misses the energies by 0.02 meV per spin, where those energies span 6.7 meV per spin.", "All of one atom's couplings add up to: Cu1 +10.0, Cu2 +6.56 meV. In such a sum each counts as positive where it favours this order. In the model, parallel spins lie 6.7 meV per spin above this order, with the structure held.", "In the model this order is stable against every small turn, so no spiral, canting or other order lies lower.", "In a classical Monte Carlo (UppASD) it orders at 0.83 K, against 31 K in mean field. Its couplings of over a twentieth of the strongest join the spins only into chains. The Monte Carlo's figure then rests on what little holds the order together, and on the shape of the sample that was simulated, so it isn't given as a value. Whether and where the real crystal orders would also depend on quantum fluctuations and on the anisotropy, which is left out. In a ferrimagnet the Curie–Weiss temperature describes only the susceptibility far above the transition, and says little about the transition itself.", "The magnons are from linear spin-wave theory without anisotropy, and some spins twist almost freely, at least in one direction, so no stiffness is given for the long waves.", "The remaining notes are on the crystal's structure and ground state.", "The magnetic order is undecided, since the lowest states are too close to rank with confidence."]}, "run_times": {"this_property": ["r²SCAN+rVV10 single point, 16 runs (spin-polarised): from 21 s (71 atoms, 18 k-points) to 41 s (142 atoms, 12 k-points) on 16 vCPUs (AMD EPYC), summing to 8.5 min.", "UppASD, classical Heisenberg Monte Carlo temperature scan with the model's ground state and spin waves (3 spins and 3 couplings per cell, supercells of some thousands of spins): 32 s on 16 vCPUs (AMD EPYC).", "Together these used 2.4 vCPU-hours."]}}